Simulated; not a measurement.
{"material": "amorphous Ta₆₇Hf₂₃Zr₁₀ oxide", "family": "optical oxide films and glasses", "design": {"base": "Ta", "second": "Zr", "second_percent": 10, "third": "Hf", "third_percent": 23, "fourth": null, "fourth_percent": 0}, "nominal_atomic_percent": {"Hf": 6.9, "O": 70.01, "Ta": 20.09, "Zr": 3.0}, "method": "One cell of this glass, which learned potentials quenched from the melt and DFT then relaxed. One cell's values scatter about the glass's. Springs kept the hot anions from pairing. So fast a quench leaves more disorder than a real glass has, and the composition may really crystallise or unmix. VASP then calculated the cells in r²SCAN+rVV10 at one k-point, without spin. A cell counts as relaxed if no force is over 0.15 eV/Å. A learned potential proposes how the ions follow a strain or a field, and directions in which it slides are pinned. That can leave one cell's modulus a fifth too high. The moduli are Voigt's averages, an upper bound. Neighbours are counted within 1.32 times the cation's usual distance to its three nearest anions, and their means are over the cations. The mean bond length averages each kind of bond's median. The formation energy is from the elements' crystals and molecules, whose runs had their own cutoff and k-meshes, with no correction. The electrons' responses are plain r²SCAN's. The spectrum is of independent electrons on a finer mesh, with the empty bands raised by HSE06's shift. Tauc's line is fitted where α is 30,000 to 200,000 per cm, and no gap is given where it ends well below the cells' lowest transitions. The index is at 633 nm, from ε∞ in a finite field, with that spectrum's dispersion.", "check_against_measurements": {"summary": "Against measurements on dense films and bulk glasses of oxides and oxynitrides, this method's mean error, and its root-mean-square error in a change, were: density 1% low and 5% (45 cases); Young's modulus 18% low and 21% (29 cases); index 1% high and 3% (34 cases); dielectric constant κ 3% low and 37% (76 cases); Tauc gap 13% low and 23% (31 cases, and 1 with no value). Over amorphous materials of all sorts, they were 1% high and 2% for 50 bond lengths, and 1% high and 13% for 53 coordination numbers. No formation energy or thermal conductivity was compared.", "properties": {"density": {"bar": "met", "least_change_taken_as_resolved": "12%"}, "Young's modulus": {"bar": "missed, with an error in a change of 21% (23% among films), against a bar of 11% and 64% for predicting no change", "least_change_taken_as_resolved": "26%"}, "refractive index": {"bar": "missed, with an error in a change of 4.1% among films, against a bar of 3.5% and 19% for predicting no change", "least_change_taken_as_resolved": "7%"}, "dielectric constant κ": {"bar": "missed, with an error in a change of 37% (45% among films), against a bar of 15% and 90% for predicting no change", "least_change_taken_as_resolved": "57%"}, "Tauc gap": {"bar": "missed, with an error in a change of 23%, against a bar of 9% and 39% for predicting no change", "least_change_taken_as_resolved": "26%"}, "mean bond length": {"bar": "missed, with an error in a change of 2.7% among films, against a bar of 2% and 22% for predicting no change", "least_change_taken_as_resolved": "4%"}, "mean coordination number": {"bar": "missed, with an error in a change of 13% (15% among films), against a bar of 10% and 69% for predicting no change", "least_change_taken_as_resolved": "17%"}}}, "atoms_in_the_cell": {"Hf": 7, "O": 70, "Ta": 20, "Zr": 3}, "density_g_per_cm3": 8.084, "youngs_modulus_gpa": 109.327, "mean_coordination": 6.033, "mean_bond_length_angstrom": 2.037, "formation_energy_ev_per_atom": -3.225, "static_dielectric_constant": 18.243, "refractive_index": 2.145, "tauc_gap_ev": 4.666, "bulk_modulus_gpa": 94.849, "shear_modulus_gpa": 41.795, "electronic_dielectric_constant": 4.424, "hse06_gap_between_levels_at_gamma_ev": 4.433, "failures": [], "structure_from_the_learned_potential": {"cubic_cell_side_angstrom": 10.915, "positions_angstrom": {"Hf": [[7.619, 6.823, 2.27], [6.776, 2.831, 7.756], [0.375, 8.911, 3.161], [0.01, 7.972, 10.862], [10.531, 8.582, 7.613], [2.92, 5.941, 10.722], [7.205, 1.405, 10.833]], "O": [[4.423, 10.07, 2.805], [9.329, 3.092, 3.483], [9.213, 0.566, 2.485], [6.514, 0.509, 3.687], [4.373, 9.048, 5.306], [3.886, 7.173, 1.419], [10.048, 4.731, 5.443], [0.005, 3.78, 1.483], [9.325, 5.621, 2.141], [0.705, 3.977, 7.58], [1.602, 1.261, 7.359], [8.803, 8.157, 0.419], [5.386, 1.989, 6.697], [0.874, 1.578, 3.609], [5.929, 5.855, 2.484], [4.452, 3.843, 3.348], [8.132, 1.568, 6.283], [7.944, 4.101, 6.758], [1.822, 4.485, 9.72], [3.96, 10.873, 7.662], [8.57, 9.342, 8.461], [5.214, 1.09, 10.332], [6.98, 3.14, 4.389], [3.816, 9.356, 10.448], [4.473, 4.196, 0.039], [4.305, 1.36, 4.554], [1.92, 8.332, 4.299], [8.927, 0.14, 10.669], [9.265, 8.353, 6.037], [1.419, 8.66, 6.799], [3.585, 1.747, 2.005], [0.566, 1.183, 0.962], [5.614, 4.474, 8.124], [10.743, 6.89, 3.931], [2.334, 0.241, 5.325], [2.579, 1.978, 10.367], [6.088, 2.292, 1.535], [4.594, 6.392, 9.793], [3.877, 6.549, 4.386], [8.814, 2.585, 0.736], [1.123, 4.647, 3.798], [1.547, 7.089, 9.771], [10.588, 9.677, 1.11], [2.159, 5.946, 6.128], [2.395, 5.236, 1.699], [6.878, 3.209, 9.831], [6.41, 8.483, 3.07], [7.385, 0.924, 8.622], [7.952, 6.41, 4.305], [0.047, 1.734, 9.277], [0.388, 9.604, 9.51], [6.881, 10.43, 0.989], [9.794, 7.374, 9.225], [7.507, 5.34, 0.415], [7.229, 6.446, 8.955], [6.465, 7.831, 0.381], [3.407, 2.807, 7.987], [0.861, 7.394, 1.733], [2.47, 3.057, 5.61], [3.788, 7.952, 7.618], [10.513, 2.308, 5.737], [10.781, 10.269, 4.556], [6.177, 9.101, 8.945], [10.611, 6.523, 7.087], [8.987, 8.63, 2.904], [10.086, 10.728, 7.024], [6.893, 9.993, 5.976], [9.503, 4.367, 9.457], [10.716, 5.814, 0.166], [1.809, 9.989, 2.321]], "Ta": [[8.761, 3.171, 5.329], [1.224, 4.41, 5.706], [2.859, 7.811, 5.774], [5.987, 5.116, 9.778], [4.359, 9.347, 8.639], [8.632, 9.94, 1.613], [3.558, 1.534, 6.47], [9.49, 6.642, 5.29], [0.426, 5.573, 2.307], [9.182, 4.426, 0.382], [4.192, 2.306, 0.345], [5.661, 2.29, 3.44], [4.12, 5.644, 2.849], [0.469, 0.651, 5.756], [5.775, 9.764, 4.267], [10.452, 2.077, 2.387], [7.679, 8.05, 9.693], [1.733, 2.706, 8.776], [10.776, 0.303, 10.419], [8.082, 10.763, 7.186]], "Zr": [[4.914, 8.881, 1.175], [0.118, 5.553, 8.882], [2.718, 0.439, 3.277]]}}, "structure_relaxed_by_dft": {"cubic_cell_side_angstrom": 10.875, "positions_angstrom": {"Hf": [[7.588, 6.787, 2.232], [6.763, 2.866, 7.728], [0.363, 8.87, 3.158], [10.866, 7.955, 10.84], [10.503, 8.586, 7.589], [2.899, 5.963, 10.684], [7.168, 1.397, 10.765]], "O": [[4.39, 10.0, 2.794], [9.323, 3.131, 3.475], [9.164, 0.572, 2.504], [6.565, 0.486, 3.564], [4.38, 8.956, 5.289], [3.875, 7.137, 1.409], [10.022, 4.746, 5.439], [0.003, 3.758, 1.439], [9.289, 5.587, 2.123], [0.712, 3.956, 7.564], [1.596, 1.236, 7.359], [8.755, 8.102, 0.475], [5.386, 2.026, 6.658], [0.867, 1.566, 3.624], [5.907, 5.827, 2.472], [4.432, 3.79, 3.334], [8.145, 1.615, 6.281], [7.879, 4.17, 6.7], [1.824, 4.492, 9.682], [3.971, 10.803, 7.618], [8.541, 9.335, 8.434], [5.171, 1.125, 10.245], [6.962, 3.119, 4.346], [3.775, 9.313, 10.4], [4.463, 4.231, 0.091], [4.375, 1.212, 4.551], [1.915, 8.315, 4.289], [8.862, 0.119, 10.652], [9.232, 8.38, 5.997], [1.431, 8.655, 6.788], [3.641, 1.686, 2.023], [0.578, 1.167, 0.989], [5.563, 4.467, 8.108], [10.718, 6.84, 3.914], [2.344, 0.216, 5.321], [2.535, 2.008, 10.394], [6.085, 2.302, 1.492], [4.561, 6.41, 9.734], [3.832, 6.475, 4.373], [8.799, 2.549, 0.744], [1.104, 4.569, 3.765], [1.519, 7.085, 9.714], [10.506, 9.656, 1.125], [2.092, 5.9, 6.088], [2.369, 5.207, 1.685], [6.873, 3.228, 9.803], [6.433, 8.491, 3.019], [7.351, 0.944, 8.592], [7.92, 6.377, 4.279], [0.014, 1.739, 9.269], [0.374, 9.571, 9.485], [6.796, 10.371, 0.929], [9.718, 7.37, 9.215], [7.478, 5.328, 0.416], [7.218, 6.414, 8.9], [6.435, 7.759, 0.373], [3.411, 2.747, 8.012], [0.868, 7.375, 1.719], [2.504, 2.998, 5.587], [3.762, 7.853, 7.591], [10.527, 2.376, 5.722], [10.756, 10.23, 4.557], [6.157, 9.041, 8.901], [10.543, 6.548, 7.08], [8.993, 8.598, 2.933], [10.055, 10.725, 7.009], [6.849, 10.024, 5.937], [9.469, 4.355, 9.399], [10.677, 5.796, 0.159], [1.795, 9.943, 2.283]], "Ta": [[8.726, 3.207, 5.31], [1.204, 4.327, 5.664], [2.857, 7.751, 5.756], [5.96, 5.132, 9.758], [4.337, 9.266, 8.599], [8.546, 9.904, 1.654], [3.57, 1.498, 6.466], [9.442, 6.646, 5.278], [0.422, 5.548, 2.294], [9.152, 4.395, 0.37], [4.184, 2.326, 0.357], [5.654, 2.245, 3.4], [4.096, 5.591, 2.825], [0.487, 0.676, 5.736], [5.751, 9.755, 4.237], [10.409, 2.072, 2.38], [7.673, 8.01, 9.663], [1.715, 2.696, 8.772], [10.717, 0.297, 10.409], [8.061, 10.745, 7.159]], "Zr": [[4.901, 8.864, 1.154], [0.127, 5.548, 8.846], [2.698, 0.409, 3.272]]}}, "run_times": ["melt and quench on the learned potential PET-MAD-S 1.6 (with VASP's single points, to correct its pressure), 6 runs (100 atoms): 5,011 to 5,601 s each on 4 vCPUs (AMD EPYC, Intel Xeon).", "r²SCAN+rVV10 relaxation in VASP, 6 runs (100 atoms): 462 to 1,705 s each on 16 vCPUs (AMD EPYC, Intel Xeon).", "r²SCAN response to a field in VASP, 4 runs (100 atoms): 1,477 to 3,371 s each on 16 vCPUs (AMD EPYC, Intel Xeon).", "r²SCAN+rVV10 force constants in VASP, 4 runs (100 atoms): 641 to 1,548 s each on 16 vCPUs (AMD EPYC, Intel Xeon).", "r²SCAN+rVV10 elastic constants in VASP, 6 runs (100 atoms): 552 to 1,549 s each on 16 vCPUs (AMD EPYC, Intel Xeon).", "HSE06 levels in VASP, 4 runs (100 atoms): 129 to 408 s each on 16 vCPUs (AMD EPYC).", "r²SCAN optical spectrum in VASP, 4 runs (100 atoms): 709 to 1,278 s each on 16 vCPUs (AMD EPYC, Intel Xeon)."]}